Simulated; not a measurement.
{"formula": "MgPt2Sn2", "space_group": "C2/m", "property": "electric field gradients and quadrupole couplings", "method": {"name": "r²SCAN", "program": "dft", "known_error": "These runs use's own PAW data, which differ from the ground state's."}, "notes": ["The gradients are for atoms at rest. Vzz is the tensor's principal value of largest size. A coupling is the size of eQVzz/h, for the isotope's tabulated quadrupole moment Q (Stone, IAEA, INDC(NDS)-0833, 2021).", "Spin–orbit coupling is left out, which can move the gradients at and beside Pt and Sn. In our tests it moved some heavy elements' by next to nothing, and Bi's in Bi₂Se₃ by over half.", "We haven't compared a gradient at Pt with measurement, so the known error doesn't cover it."], "caution": "Some of these results are doubtful; see the notes after them.", "structure": {"cell": {"a": 6.43, "b": 7.222, "c": 4.96, "beta": 107.49}, "sites": [["Mg", "2a", 0, 0, 0], ["Pt", "4h", 0, 0.1915, 0.5], ["Sn", "4i", 0.37, 0, 0.7078]], "relaxed_in": "r²SCAN", "starting_structure": "a guess, made by putting other elements into a known structure and scaling its cell"}, "values": {"sites": {"Mg": {"Vzz_1e21_V_per_m2": -3.81, "asymmetry": 0.38, "isotope": "25Mg", "quadrupole_coupling_size_MHz": 18.3, "highest_NQR_line_MHz": 5.36}, "Pt": {"Vzz_1e21_V_per_m2": -22.5, "asymmetry": 0.23, "Vzz_axis": "along b (towards a neighbouring Pt)"}, "Sn": {"Vzz_1e21_V_per_m2": 10.2, "asymmetry": 0.76}}}, "ground_state": {"method": "r²SCAN", "program": "dft", "energy_above_hull_meV_per_atom": 232, "magnetic_order": "none"}, "notes_on_the_results": {"notes": ["By Löwdin's projections in the DFT code, Pt's d orbitals hold 9.21 electrons, and dxy + dx²−y² − (dxz + dyz)/2 − dz² is +0.12, with z along the axis of Vzz. These counts move charge from anions to cations, so they compare only between sites with like neighbours, and to about 0.03 electron. A positive imbalance makes Vzz more positive, but uneven p orbitals, which aren't counted, often outweigh it.", "The gradient at Pt is what is left of large parts that cancel.", "At Mg and Sn, a coarser mesh of k-points may change the gradient by up to a quarter, or by 0.04 × 10²¹ V/m² where it is small.", "The remaining notes are on the crystal's structure and ground state.", "Another structure of this formula, one from Alexandria in space group Pmmn, lies 180 meV per atom below the crystal."]}, "run_times": {"this_property": ["r²SCAN single point with electric field gradients (5 atoms, 3,456 k-points): 3.5 min on 4 vCPUs (Intel Xeon).", "r²SCAN single point with electric field gradients on a coarser k-mesh as a check (5 atoms, 1,960 k-points): 2.8 min on 4 vCPUs (Intel Xeon).", "r²SCAN single point (5 atoms, 800 k-points): 36 s on 4 vCPUs (Intel Xeon).", "Together these used 28 vCPU-minutes."]}}